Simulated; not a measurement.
{"property": "capture of carriers at a defect's level", "host": "α-Al₂O₃", "formula": "Al2O3", "space_group": "R-3c", "defect": "an interstitial C", "symbol": "C_i", "level": "(-1/-2)", "series": ["Capture at the levels of C_i in α-Al₂O₃", "Capture at the (-1/-2) level of C_i in α-Al₂O₃, alone and with a neighbouring defect", "Capture at the (-1/-2) level of interstitials in α-Al₂O₃", "Capture at the (-1/-2) level of interstitial C, in several hosts"], "method": "Every value is calculated by DFT, and not measured, in our plane-wave PAW DFT code. Each is under its method's name: the screened hybrid HSE06; DD-r²SCAN, which is r²SCAN with a share of 1/ε∞ = 0.322 of unscreened exact exchange; the middle-range hybrid HISS; or plain r²SCAN, whose gap is too narrow. The cell has 190 sites, on r²SCAN's lattice, with one mean-value k-point and smooth cutoffs centred on 510 eV (HSE06 and HISS) and 540 eV (DD-r²SCAN and r²SCAN). Each charge's start came from a search of many sites, shapes and spins in r²SCAN and HSE06. HSE06 relaxed those starts. To find two states that a downhill path joins, one charge's structure is then given the other charge and relaxed. Each method relaxed both states at those spins, and followed each along the line through the minima, with closed shells kept unpolarised. Lower electronic states were searched for at both minima's structures, and not at the other points. The points take a looser SCF tolerance than the default, which moved a test's energy by under 0.2 meV. Where the carrier leaves its orbital on the defect, the difference of the two curves is extended as a straight line. Levels have Kumagai and Oba's correction (Phys. Rev. B 89, 195205), and count from that method's own band edges. The ions beyond the cell are added, as a second vibration that a point charge displaces, to the relaxation energies, Huang–Rhys factors, light, barriers and cross-sections. Cross-sections follow Alkauskas, Yan and Van de Walle (Phys. Rev. B 90, 075202), on each method's anharmonic curves. All take HSE06's electron–phonon coupling with the bands within 26 meV of the edge, uncorrected for the cell's charge, and a point charge's Sommerfeld factor at HSE06's harmonic mean mass. That analysis is by our own code. There is no spin–orbit coupling, dispersion term, vibrational entropy or narrowing of the gap by vibrations.", "lab_check": {"result": "This kind missed most of the marks that were set before it was compared with measurements. Only its levels passed. The figures are HSE06's, mostly for Si, Ge and GaN, and no gate oxide or silicon nitride was checked.", "levels": "Passed in HSE06 and DD-r²SCAN, and missed in the other two. 55 of 57 were found, and missed by 0.13 eV on average (10% of the gap), and by up to 0.67. DD-r²SCAN's missed by 0.13, HISS's by 0.18 and r²SCAN's by 0.28. Differences within a host missed by 0.14 eV, which is 90% of their mean size, though those over 0.2 eV had the right sign in 93% of pairs. The only three in oxides (Ga₂O₃ and ZnO) were all about 0.4 eV too shallow (34 to 71% of their depth). HSE06's gaps of GaN and AlN are 8% too narrow, and the other hybrids' 5 to 16% too wide. Oxides' gaps may be further off.", "relaxation_energies": "Missed. 20 were too large by 0.17 eV on average (53% of the measured mean), as an offset and not a factor, and the other hybrids' were larger still. In GaN about 0.07 eV of that comes from how the measured ones are defined. Changes within a host were good to 28%, and those over 0.1 eV had the right sign in 96% of pairs. Ten phonon energies were 37% too low, largely as they leave out the ions beyond the cell.", "light": "Missed. All 16 energies were too low, by 0.45 eV on average (17%; DD-r²SCAN's missed by 12% and HISS's by 11%) and by up to 1.3 in ZnO, though changes over 0.2 eV within a host all had the right sign. Ten widths in GaN were within 11% on average, but their order was unreliable.", "cross_sections": "Missed badly. 30 of 44 got a value. The 16 that release under three times their relaxation energy were off by a median factor of 10, and by up to 10⁵. The other 14 were off by a median factor of about 6,000, and by up to 10¹⁰ or more, nearly all too low, as were all 7 at attractive centres.", "barriers": "Missed. The cross-sections' own had a value for only 11, which missed by 0.02 eV on average, or as much as their size. Of the 16 classical barriers on the curves, 8 were under 0.1 eV, and the rest were 0.12 to 2.3 eV. So a high barrier or a small cross-section here doesn't show that the real capture is slow."}, "known_error": "A random sample, of 69 levels of 25 defects, was repeated in HSE06 in a cell about twice as large, at one k-point. In gaps over 2 eV the levels moved by 0.3% of the gap on average, the relaxation energies by 1.5% of their mean and the barriers by 5% of theirs. In narrower gaps those were 1.3%, 7% and 27%, the last mostly in a few cases. Cross-sections typically moved under twofold, but at worst by over 10⁵ (in Ge). By the later, fuller set of those repeats, about one in nine distances between the minima, and one in seven Huang–Rhys factors, moved by 10% or more. Searching 26 crossings in all coordinates changed their barriers by about 20% of their mean, and lowered 5 by over 0.1 eV. In a small cell, VASP's HSE06 repeated 172 sums of the two relaxation energies to 0.3% of their mean in the wider gaps, and to 0.5% in the narrower. In one more it ended in another electronic state, and was 55% higher. A barrier that rests on an extended curve is rough. Searching 47 defects again, with three times the random moves, found a state that was over 0.1 eV lower at 5 of their 154 stable charges (3%), all in oxides.", "definitions": "Q is the mass-weighted distance along the straight line from the higher charge's minimum (x = 0) to the lower's (x = 1). A charge's relaxation energy is its energy at the other's structure above its own minimum. Its phonon energy is from the cell's curvature along Q about that minimum, and its Huang–Rhys factor counts the phonons in its relaxation. A barrier on the curves is the least classical energy at which the two states meet, with the carrier at its band's edge. Tunnelling or a crossing off the line can make a real activation energy far lower, and a repulsive centre's field adds to it. Marcus's is (released − λ)²/4λ, for the mean relaxation energy λ, where the two are within twofold. A capture is inverted if it releases more than the final charge's relaxation energy. Light's energies are vertical ones, between the level and that band's edge. They're given where they lie in the gap and both charges keep the carrier on the defect, and don't show that it glows. A width is at half height, for a Gaussian. It takes one vibration along the line for all those in the cell, and so is narrower than they would give wherever soft and stiff ones both take part. A cross-section is for direct capture by many phonons alone, into one final structure, and is the coefficient over √(3kT/m), with the density-of-states mass. It leaves out capture through excited or hydrogen-like states, other vibrations, Auger capture and light, so a real one can be far larger. The carrier is taken to be in its band, though many oxides trap holes by themselves. A host's atom between the sites, with an empty site beside it, has sometimes just swung aside by about 1 Å, with its bonds whole. A small v is a vacancy.", "band_gap_eV": {"HSE06": 8.11, "DD-r²SCAN": 10.15, "HISS": 9.45, "r²SCAN": 7.15}, "level_above_valence_band_eV": {"HSE06": 5.43, "DD-r²SCAN": 6.6, "HISS": 6.14, "r²SCAN": 4.7}, "distance_between_the_minima_u½Å": {"HSE06": 2.74, "DD-r²SCAN": 3.21, "HISS": 3.19, "r²SCAN": 2.57}, "longest_move_of_an_atom_Å": {"HSE06": 0.35, "DD-r²SCAN": 0.41, "HISS": 0.41, "r²SCAN": 0.34}, "part_of_each_relaxation_energy_from_ions_beyond_the_cell_eV": 0.39, "states": [{"charge": -1, "net_spin_μB": 1, "structure_in_HSE06": "One O lies between the sites, with 1 C at 1.37 Å, 1 Al at 1.72 Å and 1 O at 2.25 Å. One C lies on a 4-fold site of O, with 1 O at 1.37 Å and 4 Al at 1.88 to 2.24 Å. Those two atoms are 1.37 Å apart.", "relaxation_energy_eV": {"HSE06": 1.65, "DD-r²SCAN": 1.78, "HISS": 1.8, "r²SCAN": 1.58}, "phonon_energy_meV": {"HSE06": 37, "DD-r²SCAN": 36, "HISS": 36, "r²SCAN": 38}, "Huang_Rhys_factor": {"HSE06": 37.0, "DD-r²SCAN": 42.0, "HISS": 42.0, "r²SCAN": 35.0}}, {"charge": -2, "net_spin_μB": 0, "structure_in_HSE06": "One O lies between the sites, with 1 C at 1.50 Å, 2 Al at 1.74 to 1.83 Å and 2 O at 2.22 to 2.24 Å. One C lies on a 4-fold site of O, with 1 O at 1.50 Å and 4 Al at 1.88 to 2.00 Å. Those two atoms are 1.49 Å apart.", "relaxation_energy_eV": {"HSE06": 2.03, "DD-r²SCAN": 2.26, "HISS": 2.24, "r²SCAN": 1.97}, "phonon_energy_meV": {"HSE06": 57, "DD-r²SCAN": 58, "HISS": 58, "r²SCAN": 57}, "Huang_Rhys_factor": {"HSE06": 32.0, "DD-r²SCAN": 36.0, "HISS": 36.0, "r²SCAN": 32.0}}], "electron_capture": {"reaction": "C_i(-1) + e⁻ → C_i(-2)", "centre": "repulsive", "energy_released_eV": {"HSE06": 2.68, "DD-r²SCAN": 3.55, "HISS": 3.31, "r²SCAN": 2.45}, "barrier_on_the_curves_eV": {"HSE06": 0.06, "DD-r²SCAN": 0.3, "HISS": 0.2, "r²SCAN": 0.03}, "Marcus's_barrier_eV": {"HSE06": 0.1, "DD-r²SCAN": 0.29, "HISS": 0.21, "r²SCAN": 0.06}, "emitted_light_eV": {"HSE06": 0.65, "DD-r²SCAN": 1.29, "HISS": 1.07, "r²SCAN": 0.48}, "its_width_at_0_K_eV": {"DD-r²SCAN": 0.7, "HISS": 0.7}, "absorbed_light_that_frees_the_carrier_eV": {"HSE06": 4.33, "DD-r²SCAN": 5.33, "HISS": 5.11, "r²SCAN": 4.04}, "doubts_on_the_cross_section": "With the coupling at C_i(-1) instead, HSE06 gives 2.3e-20 cm².", "direct_multiphonon_cross_section_at_300_K_cm²": {"HSE06": 3.7e-18, "DD-r²SCAN": 4.6e-20, "HISS": 2.8e-19, "r²SCAN": 6.7e-18}, "its_range_among_the_hybrids_in_decades": 1.9, "in_HSE06": {"coupling_eV_per_u½Å": 0.015, "coupling_taken_at": "C_i(-2)", "Sommerfeld_factor_at_300_K": 0.011, "coefficient_at_300_K_cm³_per_s": 6.9e-11, "cross_section_cm²": {"150 K": 7.3e-19, "450 K": 8.3e-18}, "its_activation_energy_near_300_K_eV": 0.06}}, "hole_capture": {"reaction": "C_i(-2) + h⁺ → C_i(-1)", "centre": "attractive", "energy_released_eV": {"HSE06": 5.43, "DD-r²SCAN": 6.6, "HISS": 6.14, "r²SCAN": 4.7}, "barrier_on_the_curves_eV": {"HSE06": "over 2.5", "DD-r²SCAN": "over 2.5", "HISS": "over 2.5", "r²SCAN": "not found, as too few points count"}, "Marcus's_barrier_eV": {"HSE06": 1.76, "DD-r²SCAN": "over 2.5", "HISS": 2.1, "r²SCAN": 1.2}, "emitted_light_eV": {"HSE06": 3.79, "DD-r²SCAN": 4.82, "HISS": 4.34, "r²SCAN": 3.11}, "its_width_at_0_K_eV": {"HSE06": 0.69, "DD-r²SCAN": 0.68, "HISS": 0.68, "r²SCAN": 0.68}, "absorbed_light_that_frees_the_carrier_eV": {"HSE06": 7.46, "DD-r²SCAN": 8.86, "HISS": 8.38, "r²SCAN": 6.67}, "doubts_on_the_cross_section": "In HSE06 the capture releases over three times its relaxation energy, where one vibration gives far too little, and other routes usually take over. An attractive centre often captures much faster through its hydrogen-like states.", "direct_multiphonon_cross_section_at_300_K_cm²": {"HSE06": "under 1e-24", "DD-r²SCAN": "under 1e-24", "HISS": "under 1e-24"}, "in_HSE06": {"coupling_eV_per_u½Å": 0.041, "coupling_taken_at": "C_i(-1)", "Sommerfeld_factor_at_300_K": 31.0}}, "agreement_between_methods": {"the_level_lies": {"in the gap's upper half": "HSE06, DD-r²SCAN, HISS and r²SCAN"}, "the_lower_barrier_on_the_curves_is": {"the electron's": "HSE06, DD-r²SCAN and HISS"}, "the_electron's_capture_is": {"inverted": "HSE06, DD-r²SCAN, HISS and r²SCAN"}, "the_hole's_capture_is": {"inverted": "HSE06, DD-r²SCAN, HISS and r²SCAN"}, "range_of_λ_among_the_hybrids_as_percent_of_its_mean": 9}, "atoms_in_HSE06": {"orbital_that_takes_the_carrier": "By Löwdin's projections at x = 0.5 and one k-point, which can make like atoms differ, it has 49% on C1 (mostly p), 24% on O1 (mostly p) and 6% on Al4 (mostly p), and 0% on the half of the atoms that is furthest from the defect.", "bonds_and_near_distances_that_change_most_Å_from_-1_to_-2": ["O1–Al5 2.376 → 1.825", "Al5–O8 2.072 → 2.321", "Al1–C1 2.237 → 2.000", "Al5–O7 2.079 → 2.289", "O6–Al5 2.028 → 2.178", "O1–C1 1.372 → 1.495"], "columns": "atom | place at x = 0, in Å from the defect's middle | move to x = 1, in Å | moments at x = 0 and 1, in μB | Bader charges likewise", "nearest_atoms": ["O1 | 0.37 -0.49 0.30 | 0.13 -0.21 0.25 | 0.24 0.00 | -1.37 -1.42", "C1 | -0.37 0.49 -0.30 | 0.14 -0.10 0.14 | 0.42 0.00 | -1.09 -1.79", "Al1 | 0.68 -1.27 -1.20 | -0.11 0.09 0.08 | 0.03 0.00 | 2.59 2.58", "Al2 | -2.00 0.31 0.62 | 0.05 -0.05 -0.04 | 0.04 0.00 | 2.54 2.53", "Al3 | 0.56 1.60 -1.62 | 0.04 -0.06 0.09 | 0.03 0.00 | 2.55 2.56", "Al4 | 0.50 1.72 1.08 | -0.04 0.00 0.00 | 0.08 0.00 | 2.57 2.55", "O2 | 1.53 0.39 2.01 | 0.04 0.12 0.06 | 0.01 0.00 | -1.72 -1.73", "O3 | 2.41 -1.30 -0.36 | 0.04 0.04 -0.04 | 0.00 0.00 | -1.72 -1.72", "O4 | -0.40 -2.63 -0.36 | -0.06 -0.02 -0.01 | 0.01 0.00 | -1.72 -1.72", "Al5 | 0.52 -1.05 2.61 | 0.00 0.06 -0.25 | 0.00 0.00 | 2.59 2.59", "O5 | -1.23 -1.01 2.00 | -0.07 -0.03 0.02 | 0.00 0.00 | -1.72 -1.72", "O6 | -0.18 0.17 4.07 | -0.01 0.01 -0.01 | 0.00 0.00 | -1.73 -1.72", "O7 | 2.01 -1.10 4.05 | 0.03 0.01 0.01 | 0.00 0.00 | -1.72 -1.72", "O8 | -0.18 -2.36 4.05 | -0.01 -0.02 0.02 | 0.00 0.00 | -1.72 -1.72"]}, "curves_in_HSE06": {"columns": "x | Q in u½Å | the cell's energy in eV above its own minimum, of C_i(-1) | of C_i(-2). Brackets mark a point that the curve leaves out, as one charge's electrons are changing their state there or before it, and a dash one that wasn't obtained.", "points": ["-1.24 | -3.39 | 2.627 | (6.492)", "-0.95 | -2.60 | 1.429 | (5.047)", "-0.65 | -1.80 | 0.631 | 3.801", "-0.35 | -0.95 | 0.162 | 2.670", "0.00 | 0.00 | 0.000 | 1.634", "0.25 | 0.69 | 0.074 | 1.018", "0.50 | 1.37 | 0.291 | 0.513", "0.75 | 2.06 | 0.663 | 0.149", "1.00 | 2.74 | 1.251 | 0.000", "1.25 | 3.44 | 2.208 | 0.219", "1.41 | 3.86 | 3.071 | 0.641", "1.57 | 4.31 | 4.340 | 1.451", "1.72 | 4.72 | 5.963 | 2.660"]}, "repeats": {"HSE06_in_80_sites_at_one_k_point": {"level_above_valence_band_eV": 5.52, "distance_u½Å": 2.87, "relaxation_energies_eV": [1.68, 2.06], "barriers_eV": {"electron": 0.04, "hole": "over 2.5"}, "sum_of_that_cell's_own_two_relaxation_energies_at_those_structures_eV": {"HSE06 in our DFT code": 2.687, "HSE06 in VASP 6.6.1, at 600 eV": 2.696, "the RPA on HSE06's orbitals, in our DFT code, for which one k-point is rough, above all in a narrow gap": 2.764}}, "HSE06_in_380_sites_at_one_k_point": {"level_above_valence_band_eV": 5.46, "distance_u½Å": 2.84, "relaxation_energies_eV": [1.65, 2.05], "barriers_eV": {"electron": 0.06, "hole": "over 2.5"}, "cross_sections_at_300_K_cm²": {"electron": 4.7e-18, "hole": "under 1e-24"}}}, "host_crystal": {"primitive_cell_Å": ["-4.7596 0.0000 0.0000", "2.3798 -4.1219 0.0000", "-2.3798 1.3740 4.3321"], "supercell_matrix": [[-2, -3, -1], [0, 2, -1], [3, 0, -1]], "nearest_image_Å": 12.7, "means_over_directions_in_r²SCAN": {"optical_permittivity": 3.1, "static_permittivity": 10.1, "mean_longitudinal_optical_phonon_meV": 108}, "masses_of_one_band_and_valley_in_HSE06": {"electron": {"density_of_states": 0.38, "harmonic_mean": 0.38}, "hole": {"density_of_states": 2.1, "harmonic_mean": 0.9}}}, "run_times": ["HSE06 relaxation and search for lower electronic states in our DFT code, 3 runs (191 atoms): 20 to 26 s each on one H200.", "HSE06 in our DFT code: both charges' relaxations, the points of both curves, and the searches for lower electronic states, 3 runs (81 to 381 atoms): 71 to 413 s each on one H200.", "HSE06 relaxation of the perfect supercell, and band edges in the primitive cell, in our DFT code, 3 runs (80 to 380 atoms): 9 to 22 s each on one H200.", "HSE06 electron–phonon couplings with the band edges in our DFT code, 2 runs (191 to 381 atoms): 95 to 342 s each on one H200.", "DD-r²SCAN in our DFT code: both charges' relaxations, the points of both curves, and the searches for lower electronic states (191 atoms): 209 s on one H200.", "DD-r²SCAN relaxation of the perfect supercell, and band edges in the primitive cell, in our DFT code (190 atoms): 14 s on one H200.", "HISS in our DFT code: both charges' relaxations, the points of both curves, and the searches for lower electronic states (191 atoms): 198 s on one H200.", "HISS relaxation of the perfect supercell, and band edges in the primitive cell, in our DFT code (190 atoms): 28 s on one H200.", "r²SCAN in our DFT code: both charges' relaxations, the points of both curves, and the searches for lower electronic states (191 atoms): 657 s on 32 vCPUs (AMD EPYC).", "r²SCAN relaxation of the perfect supercell, and band edges in the primitive cell, in our DFT code (190 atoms): 12 s on 32 vCPUs (AMD EPYC).", "two points in the RPA on HSE06's orbitals in our DFT code, in the small cell, 2 runs (81 atoms): 84 to 111 s each on one H200."]}